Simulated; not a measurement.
{"material": "amorphous As₂₈Sb₂₇Te₄₅", "family": "selector and phase-change alloys", "design": {"base": "Te", "second": "As", "second_percent": 28, "third": "Sb", "third_percent": 27, "fourth": null, "fourth_percent": 0}, "nominal_atomic_percent": {"As": 28.0, "Sb": 27.0, "Te": 45.0}, "method": "One cell of this glass, which learned potentials quenched from the melt and DFT then relaxed. One cell's values scatter about the glass's. The melts were cooled under a load, which was chosen to bring six trial glasses near their measured densities. So fast a quench leaves more disorder than a real glass has, and the composition may really crystallise or unmix. VASP then calculated the cells in r²SCAN+rVV10 at one k-point, without spin. A cell counts as relaxed if no force is over 0.15 eV/Å. A learned potential proposes how the ions follow a strain or a field, and directions in which it slides are pinned. That can leave one cell's modulus a fifth too high. The moduli are Voigt's averages, an upper bound. Neighbours are counted within 0.4 Å of the sum of their covalent radii but not across four-membered rings, and their means are over the atoms. The mean bond length averages each kind of bond's median. The formation energy is from the elements' crystals and molecules, whose runs had their own cutoff and k-meshes, with no correction. The electrons' responses are plain r²SCAN's. The spectrum is of independent electrons on a finer mesh, with the empty bands raised by HSE06's shift. Tauc's line is fitted where α is 100,000 to 400,000 per cm. The index is at 1550 nm, from that spectrum alone. The index leaves out the defects' absorption, below the Tauc gap or under 0.25 eV in r²SCAN. A nearly gapless cell's index can be a fifth from the others'.", "check_against_measurements": {"summary": "Against measurements on chalcogenide films and glasses, this method's mean error, and its root-mean-square error in a change, were: density 3% low and 4% (32 cases, and 1 with no value); Young's modulus 14% low and 20% (32 cases); index 7% high and 11% (18 cases); dielectric constant κ 4% high and 24% (8 cases, and 2 with no value); Tauc gap 22% low and 29% (27 cases). Over amorphous materials of all sorts, they were 1% high and 2% for 50 bond lengths, and 1% high and 13% for 53 coordination numbers. Between like materials the Tauc gap did no better than predicting no change. There were too few cases to judge dielectric constant κ. No formation energy or thermal conductivity was compared.", "properties": {"density": {"bar": "met", "least_change_taken_as_resolved": "10%"}, "Young's modulus": {"bar": "missed, with an error in a change of 20%, against a bar of 13% and 44% for predicting no change", "least_change_taken_as_resolved": "22%"}, "refractive index": {"bar": "missed, with an error in a change of 11%, against a bar of 3.5% and 22% for predicting no change", "least_change_taken_as_resolved": "13%"}, "mean bond length": {"bar": "missed, with an error in a change of 2.7% among films, against a bar of 2% and 22% for predicting no change", "least_change_taken_as_resolved": "4%"}, "mean coordination number": {"bar": "missed, with an error in a change of 13% (15% among films), against a bar of 10% and 69% for predicting no change", "least_change_taken_as_resolved": "17%"}}, "failed": {"Tauc gap, between like materials": "an error in a change of 29%, against a bar of 9% and 24% for predicting no change"}}, "atoms_in_the_cell": {"As": 27, "Sb": 27, "Te": 44}, "density_g_per_cm3": 5.678, "youngs_modulus_gpa": 23.966, "mean_coordination": 2.612, "mean_bond_length_angstrom": 2.747, "formation_energy_ev_per_atom": 0.051, "bulk_modulus_gpa": 18.088, "shear_modulus_gpa": 9.368, "failures": [], "structure_from_the_learned_potential": {"cubic_cell_side_angstrom": 14.437, "positions_angstrom": {"As": [[10.099, 2.388, 11.293], [6.971, 8.083, 9.951], [8.884, 2.487, 13.421], [6.08, 12.932, 10.581], [12.295, 9.348, 12.68], [7.298, 8.411, 14.094], [8.249, 10.632, 2.516], [6.999, 3.877, 10.365], [6.654, 12.121, 14.231], [1.702, 4.46, 7.152], [4.295, 12.754, 14.091], [1.351, 14.322, 13.529], [6.781, 3.591, 12.789], [2.295, 1.758, 0.357], [7.28, 0.173, 11.959], [12.147, 10.881, 8.674], [8.087, 1.597, 10.039], [9.391, 4.521, 10.278], [13.532, 6.413, 3.29], [13.399, 0.34, 13.968], [12.85, 8.551, 9.225], [5.335, 1.661, 12.318], [9.937, 10.906, 0.769], [0.828, 10.805, 2.9], [3.892, 12.455, 11.667], [6.287, 10.083, 1.15], [1.644, 0.43, 11.186]], "Sb": [[9.667, 7.872, 3.389], [11.311, 0.89, 4.855], [3.728, 4.965, 5.4], [0.672, 2.949, 11.063], [7.551, 13.279, 2.117], [0.685, 1.692, 6.621], [11.607, 12.053, 2.545], [1.136, 7.566, 10.147], [4.777, 0.854, 5.182], [8.35, 11.811, 8.98], [6.889, 9.91, 11.911], [11.671, 3.992, 7.41], [14.208, 10.02, 7.113], [7.818, 8.182, 5.592], [1.174, 7.143, 7.245], [13.481, 8.714, 1.813], [14.142, 13.414, 10.02], [4.037, 8.938, 4.155], [5.554, 0.415, 8.78], [1.29, 13.591, 3.342], [10.321, 2.114, 2.321], [2.406, 5.893, 1.196], [13.243, 5.869, 13.554], [4.822, 0.854, 0.37], [9.666, 8.154, 9.638], [8.003, 4.22, 5.013], [6.61, 5.123, 0.894]], "Te": [[9.464, 2.183, 6.641], [4.041, 9.835, 11.986], [13.654, 0.72, 2.155], [10.03, 10.144, 7.294], [9.551, 6.322, 12.147], [12.562, 7.061, 7.072], [3.108, 3.695, 9.209], [1.686, 6.938, 3.875], [13.297, 11.411, 13.919], [10.14, 14.099, 0.774], [6.086, 9.909, 8.321], [10.683, 5.261, 3.806], [14.101, 13.489, 5.649], [0.496, 10.988, 11.28], [10.896, 8.359, 0.356], [13.11, 1.939, 8.884], [13.533, 5.644, 10.659], [5.073, 7.028, 13.877], [2.679, 3.793, 13.13], [7.372, 13.651, 6.942], [7.558, 2.276, 2.802], [1.924, 10.789, 8.786], [4.444, 3.845, 2.097], [12.967, 2.763, 13.036], [10.042, 10.347, 11.526], [2.403, 2.033, 4.136], [4.752, 12.807, 3.353], [3.608, 6.054, 10.551], [0.808, 7.824, 13.827], [4.218, 7.464, 6.835], [10.025, 4.522, 0.127], [2.827, 10.102, 1.47], [5.734, 3.388, 6.783], [8.519, 6.149, 7.345], [2.144, 10.791, 5.188], [10.452, 13.924, 9.012], [5.874, 10.999, 5.16], [11.693, 13.538, 11.465], [3.346, 13.932, 7.252], [13.37, 3.452, 5.169], [9.872, 12.874, 4.691], [14.338, 4.517, 1.629], [6.393, 6.563, 3.639], [11.907, 9.493, 4.209]]}}, "structure_relaxed_by_dft": {"cubic_cell_side_angstrom": 14.728, "positions_angstrom": {"As": [[10.114, 2.315, 11.632], [7.342, 8.055, 10.216], [8.659, 2.489, 13.597], [6.166, 13.12, 10.571], [12.918, 9.536, 12.595], [7.306, 8.327, 14.368], [8.346, 10.785, 2.604], [7.188, 3.805, 10.325], [7.083, 12.308, 14.447], [2.012, 4.609, 7.08], [4.748, 12.954, 14.205], [1.481, 14.226, 13.946], [6.677, 3.702, 12.732], [2.566, 1.351, 0.442], [7.308, 0.119, 11.942], [12.548, 11.175, 8.936], [8.295, 1.53, 10.099], [9.576, 4.416, 10.424], [13.952, 6.589, 3.519], [13.822, 14.688, 14.423], [13.618, 8.954, 9.348], [5.354, 1.652, 12.216], [10.12, 10.913, 0.922], [0.752, 11.117, 2.983], [4.096, 12.663, 11.839], [6.531, 10.262, 1.001], [1.685, 0.253, 11.651]], "Sb": [[10.025, 8.1, 3.907], [11.59, 0.907, 4.892], [4.044, 5.441, 5.322], [0.689, 2.75, 11.697], [7.746, 13.401, 2.195], [0.298, 1.975, 7.202], [11.767, 12.303, 2.568], [1.459, 7.382, 10.573], [4.542, 1.366, 5.006], [8.882, 12.095, 9.349], [7.042, 9.876, 12.178], [11.521, 4.117, 7.541], [14.586, 10.43, 7.281], [7.033, 8.601, 6.205], [1.21, 7.134, 7.614], [13.893, 8.973, 2.078], [14.446, 13.662, 10.388], [4.326, 9.729, 2.947], [5.788, 0.245, 8.646], [1.02, 14.024, 4.207], [10.379, 2.215, 2.208], [2.2, 5.693, 1.161], [13.214, 6.955, 13.647], [5.175, 0.811, 0.015], [10.036, 8.19, 10.023], [8.204, 4.311, 5.044], [6.476, 4.959, 1.141]], "Te": [[9.759, 1.918, 6.822], [4.223, 10.003, 12.032], [14.064, 0.675, 2.268], [10.396, 10.32, 7.692], [9.616, 6.229, 12.277], [13.049, 7.159, 7.396], [3.172, 3.626, 9.209], [2.111, 7.252, 3.552], [13.403, 11.182, 14.552], [10.199, 14.512, 0.739], [6.557, 10.041, 8.637], [11.3, 5.59, 3.745], [13.656, 14.205, 6.39], [0.75, 11.107, 11.104], [10.712, 8.341, 1.132], [13.075, 2.584, 9.317], [13.878, 5.836, 11.127], [4.975, 7.105, 14.559], [2.74, 3.437, 13.513], [7.635, 13.43, 7.12], [7.66, 2.304, 2.96], [2.11, 11.467, 8.698], [4.268, 3.616, 2.226], [13.432, 2.439, 13.701], [10.365, 10.13, 12.125], [1.847, 2.149, 4.433], [3.854, 14.082, 2.874], [3.783, 5.773, 10.829], [1.002, 8.04, 14.331], [4.513, 7.636, 7.052], [10.104, 4.259, 0.134], [2.637, 11.078, 1.145], [6.005, 3.679, 6.749], [8.964, 6.781, 7.082], [2.241, 10.445, 4.978], [10.892, 14.171, 9.424], [5.507, 12.211, 4.066], [12.084, 13.665, 11.919], [3.48, 14.42, 7.112], [13.444, 3.568, 5.46], [10.051, 13.159, 4.705], [14.244, 4.741, 1.703], [7.006, 6.553, 3.482], [12.335, 9.962, 4.365]]}}, "run_times": ["melt and quench on a learned NEP in LAMMPS, and an anneal on PET-MAD-S 1.6, 6 runs (98 to 102 atoms): 1,030 to 1,570 s each on 4 vCPUs (AMD EPYC).", "r²SCAN+rVV10 relaxation in VASP, 6 runs (98 to 102 atoms): 710 to 2,574 s each on 16 vCPUs (AMD EPYC, Intel Xeon).", "r²SCAN response to a field in VASP (98 atoms): 6,892 s on 16 vCPUs (AMD EPYC).", "r²SCAN+rVV10 force constants in VASP (98 atoms): 493 s on 16 vCPUs (Intel Xeon).", "r²SCAN+rVV10 elastic constants in VASP, 5 runs (98 to 102 atoms): 985 to 1,616 s each on 16 vCPUs (AMD EPYC, Intel Xeon).", "HSE06 levels in VASP, 4 runs (98 to 102 atoms): 155 to 274 s each on 16 vCPUs (AMD EPYC, Intel Xeon).", "r²SCAN optical spectrum in VASP, 4 runs (98 to 102 atoms): 445 to 905 s each on 16 vCPUs (AMD EPYC, Intel Xeon).", "r²SCAN response to a field in VASP, with no result, 3 runs: 94 to 9,435 s each on 16 vCPUs (AMD EPYC).", "r²SCAN+rVV10 elastic constants in VASP, with no result: 1,751 s on 16 vCPUs (AMD EPYC)."]}